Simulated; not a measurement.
{"formula": "VSi2", "space_group": "P6_422", "property": "the elastic constants, and the bulk, shear and Young's moduli, in HSE06", "method": {"name": "small strains in HSE06, starting from the crystal as relaxed in HSE06", "program": "dft", "run_in": "HSE06", "in_general": "The crystal is relaxed in HSE06, with D3 dispersion if its ground state is in HSE06+D3 or has layers, chains or molecules, and strained slightly along each independent direction, in its magnetic order. Each cell's atoms are relaxed on a coarse k-mesh, and r²SCAN's change of stress on a fine one corrects for that, except in magnetic, correlated or nearly gapless insulators. The moduli are Hill's means at 0 K. The DFT code relaxes the crystal and each strained cell's atoms, and gives the stresses. Our own scripts combine them and fit the constants."}, "caution": "Some of these results are doubtful; see the notes after them.", "values": {"bulk_modulus_in_HSE06_in_GPa": 193, "shear_modulus_in_HSE06_in_GPa": 168, "Young's_modulus_in_HSE06_in_GPa": 391}, "structure": {"cell": {"a": 4.515, "c": 6.317}, "sites": [["V", "3c", 0.5, 0, 0], ["Si", "6i", 0.1635, 0.327, 0]], "relaxed_in": "HSE06", "starting_structure": "a measured one from the Crystallography Open Database"}, "notes_on_the_results": {"notes": ["The DFT code strained the relaxed crystal in HSE06. Its largest moment is 0.42 μB. Its stresses are corrected for a coarse k-mesh by runs of r²SCAN. r²SCAN has next to no gap there, so that correction is rough. HSE06 is poor for d metals. In a magnetic alloy or element, HSE06 has several states of the d orbitals, and one of lower symmetry may lie below this one. In our tests in HSE06 one did in four of eight such metals, by 0.04 to 0.21 eV per atom.", "Elastic constants in GPa (atoms relaxed under strains of about 2%, x along a and y in the plane of a and b): C₁₁ = 420, C₁₂ = 63.2, C₁₃ = 82.5, C₃₃ = 444, C₄₄ = 157.", "A polycrystal, by Hill's mean: bulk modulus 193 GPa, shear modulus 168 GPa, Young's modulus 391 GPa, Poisson's ratio 0.16.", "With 245 k-points on the coarse mesh in place of 144, the bulk and shear moduli are 193 and 168 GPa, and single strains' stiffnesses move by up to 2%.", "Held at the hybrid's lattice and not its own, and with its atoms relaxed, r²SCAN gives a bulk modulus of 195 GPa and a shear modulus of 166 GPa."], "on_the_method": {"caveats": ["The DFT code strained the relaxed crystal in HSE06. Its largest moment is 0.42 μB. Its stresses are corrected for a coarse k-mesh by runs of r²SCAN.", "With 245 k-points on the coarse mesh in place of 144, the bulk and shear moduli are 193 and 168 GPa, and single strains' stiffnesses move by up to 2%.", "r²SCAN has next to no gap there, so that correction is rough. HSE06 is poor for d metals. In a magnetic alloy or element, HSE06 has several states of the d orbitals, and one of lower symmetry may lie below this one. In our tests in HSE06 one did in four of eight such metals, by 0.04 to 0.21 eV per atom."]}}, "run_times": {"this_calculation": ["r²SCAN relaxation in a fixed cell for the elastic constants, 9 runs (9 atoms, 1,521 k-points, spin-polarised): from 32 s (3 steps) to 6.2 min (5 steps) on 16 vCPUs, summing to 22 min.", "r²SCAN relaxation in a fixed cell for the elastic constants, with its SCF unconverged, 3 runs (9 atoms, 1,521 k-points, spin-polarised, 1 step): 1.8 to 3.1 min each on 16 vCPUs (AMD EPYC), summing to 7.0 min.", "HSE06 relaxation in a fixed cell for the elastic constants, 6 runs (9 atoms, 144 k-points, spin-polarised): from 1.9 min to 7.5 min (both of those: 4 steps) on 16 vCPUs, summing to 28 min.", "r²SCAN single point for the elastic constants, 18 runs (9 atoms, spin-polarised): from 43 s (144 k-points) to 3.1 min (245 k-points) on 4 vCPUs (Intel Xeon), summing to 27 min.", "r²SCAN single point for the elastic constants, 10 runs (9 atoms, 1,521 k-points, spin-polarised): 14 s to 2.2 min each on 16 vCPUs, summing to 8.3 min.", "HSE06 single point for the elastic constants, 5 runs (9 atoms, 245 k-points, spin-polarised): 51 s to 11 min each on 16 vCPUs, summing to 25 min.", "Together these used 26 vCPU-hours."]}}